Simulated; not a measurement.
{"formula": "BaCaPd4Sn2", "space_group": "P-6m2", "property": "optical response and colour of a metal", "method": {"name": "r²SCAN", "program": "dft", "known_error": "In our tests on 21 metals, its reflectance near 633 nm missed the measured one by 4 percentage points in the median, but by 19 to 28 in copper, TiN and AuAl₂, and in an earlier test by 38 in VN."}, "notes": ["The spectrum is that of independent particles, without local fields or spin–orbit coupling. The free electrons' damping isn't calculated, but taken as 0.1 eV. The transitions between bands are smeared by 0.1 eV, and their lifetimes, which would smooth peaks and dips, are left out.", "A reflectance is a flat surface's at normal incidence, and the colour is that of its mirror reflection in daylight. They and ε are means over polarisations. The film is free-standing and has that mean ε, and the sunlight is AM1.5G. The sphere is far smaller than the wavelength, and a value for a range is a mean over photon energy.", "The lowest plasmon is taken as the first energy at which ε₁ rises through zero with an ε₂ under 2, or under 5 if that zero is sharp. The strongest peak of energy loss can lie far higher. Over 8 eV ε₁ often grazes zero, so the plasmon can be many eV wide, and another zero could have counted. Its energy hasn't been tested against measurement."], "values": {"unscreened_plasma_energy_of_free_electrons_eV": 5.23, "least_unscreened_plasma_energy_over_polarisations_eV": 1.79, "polarisation_of_plasmon_and_onset": "across c", "lowest_plasmon_eV": 10.74, "interband_onset_eV": null, "reflectance_percent": {"450 nm": 35, "550 nm": 45, "633 nm": 54, "650 nm": 58}, "permittivity_at_633_nm": {"ε1": -3.0, "ε2": 6.0}, "interband_ε2": {"0.5 eV": 43, "0.75 eV": 18, "1 eV": 16, "1.25 eV": 10, "1.5 eV": 6.4, "2 eV": 6.0, "3 eV": 6.2, "5 eV": 6.2}, "plasmonic_quality_−ε1/ε2_at_633_nm": 0.49, "colour_CIELAB": {"L*": 73, "a*": 4, "b*": 12, "C*": 12}, "sunlight_absorbed_by_an_opaque_piece_percent": 38, "daylight_through_a_10_nm_film_percent": 52, "width_of_hyperbolic_range_eV": 0.0, "absorption_of_a_small_sphere_in_water_um2_per_um3": {"400 to 700 nm": 33, "700 to 1350 nm": 6.0}, "mean_interband_ε2_from_800_to_2500_nm": 17}, "structure": {"cell": {"a": 4.604, "c": 10.27}, "sites": [["Ba", "1a", 0, 0, 0], ["Ca", "1d", "1/3", "2/3", 0.5], ["Pd", "2g", 0, 0, 0.3243], ["Pd", "2h", "1/3", "2/3", 0.2191], ["Sn", "2i", "2/3", "1/3", 0.2727]], "relaxed_in": "r²SCAN", "starting_structure": "a calculated one from the Open Quantum Materials Database"}, "ground_state": {"method": "r²SCAN", "program": "dft", "energy_above_hull_meV_per_atom": 34, "magnetic_order": "none"}, "notes_on_the_results": {"notes": ["The free electrons' plasma energy is 5.23 eV (6.3 across c and 1.8 along c). The plasmon is given for light polarised across c, where the crystal conducts best. That polarisation's ε₁ first rises through zero at 3.81 eV, but with an ε₂ of 4.8 that is too damped to count as a plasmon. With such a loss a zero counts only if its width is under a fifth of its energy, and this one's width is 3.72 eV. The lowest zero that is sharp, or has little loss, is the plasmon at 10.74 eV.", "Up to 8 eV, the mean ε₂ of the transitions between bands has local peaks of 6.6 at 2.2 eV and 6.3 at 4.8 eV. For light polarised across c, the ε₂ of the transitions between bands is already over 1 at 0.3 eV, the lowest energy that is looked at, so no onset is given. A clear window, in which it stays under 1 just above the plasmon, is looked for only where the plasmon lies under 5 eV.", "At 633 nm, by axis, ε is −5.5 + 4.7i across c and 2.1 + 8.6i along c. Depending on the polarisation, it reflects 63% across c and 36% along c, a contrast of 27 points.", "Between 0.5 and 5 eV, a small sphere of it in water absorbs with its most prominent peak at 3.69 eV, where its cross-section for each volume is 50 μm² per μm³ and ε is −0.17 + 5.1i for the polarisation that absorbs most. By 5 eV that cross-section has risen further, to 66. The sphere's plasmon needs ε₁ near −3.5 and a small ε₂.", "From 1.62 eV to 3.81 eV, ε₁ is negative for one polarisation and positive for another, and that is the widest of several such stretches. But to count as hyperbolic it has to be larger in size than ε₂ in both, and no such range is 0.05 eV wide. Within that stretch it comes nearest at 3.20 eV, where ε is −1.5 + 5.7i across c and 3.8 + 6.9i along c."]}, "run_times": {"this_property": ["r²SCAN single point with independent-particle optics (8 atoms, 500 k-points, 145 bands, k·p interpolation between the k-points): 2.5 min on 4 vCPUs (AMD EPYC)."]}}